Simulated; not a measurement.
{"property": "hyperfine couplings of a paramagnetic defect, as ESR and ENDOR would see them", "host": "monoclinic HfO₂", "formula": "HfO2", "defect": "Mg on a site of Hf next to N on a site of O", "symbol": "Mg_Hf–N_O", "charge": 0, "spin_S": "1/2", "lies_on": "site 2 of O's 2 kinds (3 Hf at a mean 2.08 Å in the crystal)", "method": "Every coupling is calculated by DFT, and not measured, in the plane-wave PAW program VASP 6.6.1 (a patched build), with the tensors as in Szász, Hornos, Marsman and Gali (Phys. Rev. B 88, 075202). Each is under its method's name: the screened hybrid HSE06; DD-PBE0, an unscreened hybrid with a share of 1/ε∞ = 0.22 of exact exchange (with ε∞ from r²SCAN in our DFT code); the meta-GGA r²SCAN; or the GGA PBEsol. With less exact exchange a trapped carrier tends to spread further. The cell has 144 sites, on r²SCAN's lattice from our DFT code, with the Γ point alone, a cutoff of 405 eV and the PAW files Hf_sv, Mg_pv, N and O. The starting structure and the spin came from an earlier search over sites, shapes and spins, in r²SCAN and HSE06 in our DFT code. HSE06 relaxed it at that spin, aiming at forces under 0.05 eV/Å. Each method was then made self-consistent at that one structure and spin, from HSE06's orbitals. The contact term includes VASP's perturbative term for the core's polarisation at N and O, which VASP finds with a GGA's potential in every method. It leaves out the frozen core's polarisation at Hf and Mg. No quadrupole coupling is given for Hf, as the field gradient there depends too much on the PAW file or on spin–orbit coupling. The calculation is scalar-relativistic, with no spin–orbit coupling, and so has no g shift and no orbital term. It has no vibrations either. Nuclear spins, moments and abundances are from EasySpin's table, after Stone (IAEA INDC(NDS)-0658 and 0650).", "lab_check": "For nuclei other than transition-metal guests' own, the method passed its check against 73 measured couplings of 45 centres: HSE06's median error in a coupling's size was 7%, with 65 within 30%. DD-PBE0's was 7%, r²SCAN's 10% and PBEsol's 19%. HSE06's median error in 16 measured quadrupole couplings' sizes was 8%, and 58 of 71 centres had the point group of their source's model. Signs weren't checked, and many of the measured values were read from abstracts or from others' tables. Another 8 measured centres have no finished calculation.", "known_error": "In tests in HSE06 on a few centres, the largest coupling of the atom with the most spin changed by up to 7% in a cell twice as large (5 centres, in SiC, AlN, Si₃N₄ and HfO₂), by up to 3% with a higher cutoff and finer grids (9 centres), and by under 1% when relaxed further (10). In the first two of those tests, weaker couplings changed by up to 11% and 6%. All of those were at the Γ point. For five more centres in smaller cells of InGaZnO₄, In₂O₃ and ZnO, three of them at a mean-value point, the higher cutoff and finer grids changed none by over 4%. In narrower gaps the spin reaches further, and the errors are larger: for Se⁺ in Si, in PBEsol, 512 sites on a mesh changed the nearest Si's coupling by about 20%, and a weaker one by over a factor of two. Each PAW file was tested on a few small radicals or free ions, against all-electron X2C in PySCF in the same functional, with the coupling's operator by our own code. Each isotope below has VASP's error in a for the worst test with s-like spin, and for the worst with pure p or d spin, whose a comes from polarisation alone, where there was such a test. Those errors are percentages of the all-electron HSE06 value, and a positive one lies on the side away from zero. With p or d spin, much of r²SCAN's and PBEsol's difference from HSE06 in a is this error in the core's treatment, so b and the atoms' spins compare the functionals more fairly. The field gradients weren't tested in that way. Quadrupole couplings of B, Zn, Ga, Ge and In may be somewhat off. Searching 61 defects again, with three times the random moves, found a lower state at 7 of their 183 stable charges (4%).", "definitions": "Couplings are for H = S·A·I, with the state's whole spin S, and include the sign of the isotope's magnetic moment. The isotropic part a is the contact term. The axial part b is half of the dipolar principal value of largest size, so an axial tensor has a + 2b along its axis and a − b across it. At g = 2, 28.0 MHz splits a line by 1 mT. Vzz is the electric field gradient's principal value of largest size, and η is |Vxx − Vyy|/|Vzz|. In the methods other than HSE06, b and Vzz are from the principal values whose axes lie nearest to HSE06's. An atom's spin is the net spin, in electrons, of all the space that is nearer to it than to any other atom, so a vacancy's is shared among its neighbours. The parts by angular momentum are those within its PAW sphere, which misses much of a diffuse orbital and can take in some of a neighbour's. Places are in Å from the defect's middle. They and the axes are in the Cartesian frame of the primitive cell below. A small v is a vacancy.", "structure_in_HSE06": {"in_words": "One Mg lies on a 7-fold site of Hf, with 6 O at 2.01 to 2.29 Å and 1 N at 2.37 Å. One N lies 0.73 Å from a 3-fold site of O, with 1 O at 1.37 Å, 2 Hf at 2.21 to 2.24 Å and 1 Mg at 2.37 Å. Those two atoms are 2.37 Å apart. Of the host's other atoms, these have drawn apart: Hf–O from 2.14 to 3.06 Å.", "atoms_as_element_x_y_z_spin": ["Mg -0.59 -0.69 -0.77 0.01", "N 0.59 0.69 0.77 0.71", "O 0.66 1.06 -0.55 0.18", "O -1.20 -1.98 -2.17 0.00", "O 1.23 -1.57 -0.37 0.01", "O -1.62 -2.03 0.51 0.00", "Hf -0.99 1.76 1.89 -0.01", "Hf 2.03 -0.91 1.40 0.00", "O -1.51 0.63 -2.36 0.00", "O -2.05 0.67 0.35 0.02", "O 0.75 2.87 2.22 0.04", "O 3.17 0.68 0.26 0.01", "O 2.64 0.58 2.85 0.01", "O -0.10 0.91 3.61 0.00"]}, "spin_on_all_atoms_by_element": {"HSE06": {"Hf": 0.0, "Mg": 0.01, "N": 0.71, "O": 0.28}, "DD-PBE0": {"Hf": 0.0, "Mg": 0.01, "N": 0.7, "O": 0.28}, "r²SCAN": {"Hf": 0.0, "Mg": 0.01, "N": 0.7, "O": 0.29}, "PBEsol": {"Hf": 0.01, "Mg": 0.01, "N": 0.63, "O": 0.34}}, "isotopes": {"¹⁴N": {"I": "1", "γ/2π_MHz/T": 3.078, "Q_barn": 0.02044, "natural_abundance_percent": 99.632, "tests_on_radicals": {"with s-like spin": {"all_electron_a_in_HSE06_MHz": 127, "VASP's_error_percent": {"HSE06": 2, "r²SCAN": 13, "PBEsol": 5}}, "with pure p spin": {"all_electron_a_in_HSE06_MHz": 26.2, "VASP's_error_percent": {"HSE06": 6, "r²SCAN": 67, "PBEsol": 22}}, "VASP's_error_in_b_in_HSE06_percent": 3}}, "²⁵Mg": {"I": "5/2", "γ/2π_MHz/T": -2.608, "Q_barn": 0.199, "natural_abundance_percent": 10.0, "tests_on_radicals": {"with s-like spin": {"all_electron_a_in_HSE06_MHz": -177, "VASP's_error_percent": {"HSE06": 0, "r²SCAN": -6, "PBEsol": 0}}, "VASP's_error_in_b_in_HSE06_percent": 1}}, "¹⁷O": {"I": "5/2", "γ/2π_MHz/T": -5.774, "Q_barn": -0.0256, "natural_abundance_percent": 0.038, "tests_on_radicals": {"with s-like spin": {"all_electron_a_in_HSE06_MHz": -275, "VASP's_error_percent": {"HSE06": 3, "r²SCAN": 15, "PBEsol": 6}}, "with pure p spin": {"all_electron_a_in_HSE06_MHz": -58.8, "VASP's_error_percent": {"HSE06": 5, "r²SCAN": 69, "PBEsol": 19}}, "VASP's_error_in_b_in_HSE06_percent": 2}}, "¹⁷⁷Hf": {"I": "7/2", "γ/2π_MHz/T": 1.728, "Q_barn": 3.37, "natural_abundance_percent": 18.6, "tests_on_radicals": {"with pure d spin": "none", "with s-like spin": {"all_electron_a_in_HSE06_MHz": 511, "VASP's_error_percent": {"HSE06": 10, "r²SCAN": 10, "PBEsol": 12}}, "VASP's_error_in_b_in_HSE06_percent": -7}}}, "about_the_shells": "No symmetry was imposed on the runs. The approximate point group has those of the crystal's operations that keep the nearby atoms within 0.07 Å (0.2 Å in a flexible network, if its bonds match), and the main spins and their couplings within 15%, in HSE06 or on a mesh if one was run. Spins and tensors are averaged over it, since the supercell and its k-point often have less symmetry than the defect. Where they split like nuclei by more than that, the group found is too low. A shell is the nuclei of one element that lie about as far from the defect's middle and whose principal values match within about 5% of the largest, by symmetry or by chance. Its values are their mean, and its place, neighbours and axis are those of one of them. Only the defect's own atoms, those with the most spin and the most strongly coupled are given, and none that lies nearly as close to the defect's image in the next cell. The values are for one frozen structure, whose spin can be gathered on fewer atoms than ESR finds. A real centre that hops or tunnels between like distortions shows their average, and one on another of the host's sites may differ.", "approximate_point_group": "C1", "shells": [{"nucleus": "¹⁴N", "count": 1, "role": "the defect's own and the one with the most spin in HSE06", "place_Å": "0.59 0.69 0.77", "neighbours": "1 O at 1.37 Å, 2 Hf at 2.21 to 2.24 Å and 1 Mg at 2.37 Å", "spin_on_each_atom": {"HSE06": 0.71, "DD-PBE0": 0.703, "r²SCAN": 0.696, "PBEsol": 0.631}, "spin_in_its_sphere_in_HSE06": {"s": 0.02, "p": 0.475}, "isotropic_a_MHz": {"HSE06": 30.4, "DD-PBE0": 28.9, "r²SCAN": 52.4, "PBEsol": 19.5}, "core's_part_of_a_in_HSE06_MHz": -36.6, "axial_b_MHz": {"HSE06": 36.8, "DD-PBE0": 36.5, "r²SCAN": 37.0, "PBEsol": 32.2}, "principal_values_in_HSE06_MHz": [104, -7.55, -5.2], "axis_of_b_in_HSE06": "0.60 0.74 0.30", "quadrupole_coupling_eQVzz/h_MHz": {"HSE06": -6.67, "DD-PBE0": -6.66, "r²SCAN": -6.68, "PBEsol": -6.2}, "η_in_HSE06": 0.48}, {"nucleus": "²⁵Mg", "count": 1, "role": "the defect's own", "place_Å": "-0.59 -0.69 -0.77", "from_the_nearest_atom_with_the_most_spin_Å": 2.37, "neighbours": "6 O at 2.01 to 2.29 Å and 1 N at 2.37 Å", "spin_on_each_atom": {"HSE06": 0.012, "DD-PBE0": 0.012, "r²SCAN": 0.011, "PBEsol": 0.015}, "spin_in_its_sphere_in_HSE06": {"s": -0.001, "d": 0.002}, "isotropic_a_MHz": {"HSE06": 3.09, "DD-PBE0": 2.96, "r²SCAN": 2.61, "PBEsol": 1.48}, "axial_b_MHz": {"HSE06": -0.31, "DD-PBE0": -0.31, "r²SCAN": -0.29, "PBEsol": -0.27}, "principal_values_in_HSE06_MHz": [3.63, 3.17, 2.46], "axis_of_b_in_HSE06": "0.04 0.01 1.00", "quadrupole_coupling_eQVzz/h_MHz": {"HSE06": 5.65, "DD-PBE0": 5.61, "r²SCAN": 5.48, "PBEsol": 5.15}, "η_in_HSE06": 0.4}, {"nucleus": "¹⁷O", "count": 1, "place_Å": "0.66 1.06 -0.55", "from_the_nearest_atom_with_the_most_spin_Å": 1.37, "neighbours": "1 N at 1.37 Å, 1 Mg at 2.16 Å and 1 Hf at 2.19 Å", "spin_on_each_atom": {"HSE06": 0.178, "DD-PBE0": 0.18, "r²SCAN": 0.177, "PBEsol": 0.194}, "spin_in_its_sphere_in_HSE06": {"s": 0.003, "p": 0.14}, "isotropic_a_MHz": {"HSE06": -18.9, "DD-PBE0": -17.4, "r²SCAN": -31.2, "PBEsol": -8.17}, "core's_part_of_a_in_HSE06_MHz": 25.4, "axial_b_MHz": {"HSE06": -32.8, "DD-PBE0": -32.9, "r²SCAN": -31.9, "PBEsol": -33.4}, "principal_values_in_HSE06_MHz": [-84.4, 15.6, 12.2], "axis_of_b_in_HSE06": "0.52 0.79 0.32", "quadrupole_coupling_eQVzz/h_MHz": {"HSE06": -12.4, "DD-PBE0": -12.4, "r²SCAN": -12.4, "PBEsol": -11.5}, "η_in_HSE06": 0.77}, {"nucleus": "¹⁷O", "count": 1, "place_Å": "0.75 2.87 2.22", "from_the_nearest_atom_with_the_most_spin_Å": 2.63, "neighbours": "3 Hf at 2.03 to 2.12 Å", "spin_on_each_atom": {"HSE06": 0.036, "DD-PBE0": 0.037, "r²SCAN": 0.042, "PBEsol": 0.05}, "spin_in_its_sphere_in_HSE06": {"s": 0.002, "p": 0.03}, "isotropic_a_MHz": {"HSE06": -14.1, "DD-PBE0": -13.9, "r²SCAN": -16.5, "PBEsol": -12.6}, "core's_part_of_a_in_HSE06_MHz": 4.97, "axial_b_MHz": {"HSE06": -6.27, "DD-PBE0": -6.38, "r²SCAN": -7.14, "PBEsol": -7.88}, "principal_values_in_HSE06_MHz": [-26.6, -7.89, -7.77], "axis_of_b_in_HSE06": "-0.19 0.79 0.58", "quadrupole_coupling_eQVzz/h_MHz": {"HSE06": -0.7, "DD-PBE0": -0.67, "r²SCAN": -0.56, "PBEsol": -0.53}, "η_in_HSE06": 0.76}, {"nucleus": "¹⁷⁷Hf", "count": 1, "place_Å": "2.47 2.18 -1.06", "from_the_nearest_atom_with_the_most_spin_Å": 3.02, "neighbours": "7 O at 2.05 to 2.25 Å", "spin_on_each_atom": {"HSE06": 0.007, "DD-PBE0": 0.007, "r²SCAN": 0.007, "PBEsol": 0.008}, "spin_in_its_sphere_in_HSE06": {"s": 0.001, "p": 0.001, "d": 0.006}, "isotropic_a_MHz": {"HSE06": 21.8, "DD-PBE0": 22.1, "r²SCAN": 22.5, "PBEsol": 22.3}, "axial_b_MHz": {"HSE06": 2.25, "DD-PBE0": 2.29, "r²SCAN": 2.14, "PBEsol": 2.57}, "principal_values_in_HSE06_MHz": [26.3, 19.6, 19.5], "axis_of_b_in_HSE06": "0.85 0.49 -0.20"}, {"nucleus": "¹⁷⁷Hf", "count": 1, "place_Å": "-0.99 1.76 1.89", "from_the_nearest_atom_with_the_most_spin_Å": 2.21, "neighbours": "6 O at 2.09 to 2.19 Å and 1 N at 2.21 Å", "spin_on_each_atom": {"HSE06": -0.007, "DD-PBE0": -0.006, "r²SCAN": -0.008, "PBEsol": -0.003}, "spin_in_its_sphere_in_HSE06": {"s": -0.001, "p": -0.001, "d": -0.008}, "isotropic_a_MHz": {"HSE06": -24.4, "DD-PBE0": -23.8, "r²SCAN": -26.6, "PBEsol": -20.1}, "axial_b_MHz": {"HSE06": -0.89, "DD-PBE0": -0.87, "r²SCAN": -0.91, "PBEsol": -0.65}, "principal_values_in_HSE06_MHz": [-26.2, -23.9, -23.1], "axis_of_b_in_HSE06": "-0.56 0.66 0.50"}, {"nucleus": "¹⁷⁷Hf", "count": 1, "place_Å": "2.03 -0.91 1.40", "from_the_nearest_atom_with_the_most_spin_Å": 2.24, "neighbours": "6 O at 2.04 to 2.27 Å and 1 N at 2.24 Å", "spin_on_each_atom": {"HSE06": -0.004, "DD-PBE0": -0.003, "r²SCAN": -0.004, "PBEsol": 0.001}, "spin_in_its_sphere_in_HSE06": {"s": -0.001, "p": -0.001, "d": -0.005}, "isotropic_a_MHz": {"HSE06": -22.9, "DD-PBE0": -22.4, "r²SCAN": -25.0, "PBEsol": -18.6}, "axial_b_MHz": {"HSE06": -0.85, "DD-PBE0": -0.82, "r²SCAN": -0.89, "PBEsol": -0.59}, "principal_values_in_HSE06_MHz": [-24.6, -22.3, -21.8], "axis_of_b_in_HSE06": "-0.67 0.71 -0.21"}, {"nucleus": "¹⁷O", "count": 1, "place_Å": "-2.05 0.67 0.35", "from_the_nearest_atom_with_the_most_spin_Å": 2.67, "neighbours": "3 Hf at 2.14 to 2.18 Å and 1 Mg at 2.29 Å", "spin_on_each_atom": {"HSE06": 0.019, "DD-PBE0": 0.019, "r²SCAN": 0.021, "PBEsol": 0.023}, "spin_in_its_sphere_in_HSE06": {"s": 0.001, "p": 0.015}, "isotropic_a_MHz": {"HSE06": -7.26, "DD-PBE0": -7.15, "r²SCAN": -8.43, "PBEsol": -6.74}, "core's_part_of_a_in_HSE06_MHz": 2.5, "axial_b_MHz": {"HSE06": -3.34, "DD-PBE0": -3.37, "r²SCAN": -3.71, "PBEsol": -3.67}, "principal_values_in_HSE06_MHz": [-13.9, -3.97, -3.87], "axis_of_b_in_HSE06": "0.92 -0.25 0.29", "quadrupole_coupling_eQVzz/h_MHz": {"HSE06": -0.95, "DD-PBE0": -0.94, "r²SCAN": -0.94, "PBEsol": -0.85}, "η_in_HSE06": 0.98}], "agreement_between_methods": {"about": "Each is against HSE06. The overlap is 1 − Σ|s − s′|/Σ(|s| + |s′|) over all atoms, and is 1 where their spins are the same. The counts and the mean are over the shells above that have a principal value of 5 MHz or more in HSE06, and the mean is of the changes' sizes, in the principal value whose axis lies nearest to that of HSE06's largest. DD-PBE0 has nearly HSE06's share of exact exchange in this host, so their agreement is little test.", "DD-PBE0": {"overlap_of_the_atoms'_spins": 0.99, "shells_with_the_same_sign_of_a": "7 of 7", "same_strongest_shell": true, "mean_change_in_the_largest_principal_value_percent": 1}, "r²SCAN": {"overlap_of_the_atoms'_spins": 0.98, "shells_with_the_same_sign_of_a": "7 of 7", "same_strongest_shell": true, "mean_change_in_the_largest_principal_value_percent": 12}, "PBEsol": {"overlap_of_the_atoms'_spins": 0.92, "shells_with_the_same_sign_of_a": "7 of 7", "same_strongest_shell": true, "mean_change_in_the_largest_principal_value_percent": 12}}, "host_crystal": {"space_group": "P2_1/c", "primitive_cell_Å": ["5.1136 0.0000 -0.0068", "0.0000 5.1816 0.0000", "-0.8647 0.0000 5.2237"], "supercell_matrix": [[-1, 2, -1], [1, 2, 1], [2, -1, -1]], "nearest_image_Å": 12.4}, "run_times": ["a rough start in PBEsol or PBEsol+U, an HSE06 relaxation, and the couplings in HSE06 and then in the three other methods, in VASP (144 atoms): 9,566 s on 16 vCPUs (AMD EPYC)."]}